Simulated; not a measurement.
{"formula": "Cs2CuAmCl6", "space_group": "Fm-3m", "property": "band gap", "method": {"name": "HSE06, without phonons or spin–orbit coupling", "program": "our DFT code", "known_error": "We have no test on such magnets, and in our tests on four magnetic dioxides of actinides HSE06 missed the measured gap by 0.3 eV on average."}, "notes": ["With americium this gap may depend on the code: in our one test, of its diiodide, VASP's was 0.4 eV narrower than our DFT code's.", "HSE06 with spin–orbit coupling isn't set up here for magnets.", "Spin–orbit coupling, which is left out, splits a partly filled f shell, and may change this gap markedly.", "The remaining notes are on the crystal's structure and ground state.", "Nearly all the compounds of Am from which the hull is built are copies of like elements' compounds, so a missing competing phase is likelier than usual.", "r²SCAN binds monovalent Cu in halides too weakly against divalent Cu and the metal, by 0.3 to 0.5 eV for each Cu atom in our tests against measurement. So it makes the real CuCl, CuBr and CuI unstable, and halides with less Cu too stable.", "A partly filled 5f shell has several states in r²SCAN, and a calculation can end in one that is up to 0.1 eV per atom above the lowest, with another gap and another ranking of the magnetic orders. In our tests against measurement, r²SCAN bound trivalent americium too weakly, by about 0.8 eV for each Am atom, and tetravalent by 0.4. So it can make americium divalent where it really isn't.", "The ground state's moments on americium are the spins alone, without the orbital moments that spin–orbit coupling brings. In trivalent americium, the usual kind, the orbital moment cancels the spin, so americium may really have no moment.", "r²SCAN puts the filled 5f levels of americium too high and the empty ones too low, which can close a gap, and then makes its magnetic order unreliable.", "Without a U, r²SCAN+rVV10 can turn an insulating oxide or halide with moments into a metal.", "r²SCAN+rVV10 can give a metal moments that are too large, or that the real one lacks, and can choose the wrong order."], "caution": "The crystal's structure or ground state is in some doubt; see the notes after the results.", "values": {"band_gap_eV": 1.23, "gap_type": "direct", "valence_top_at": "L", "conduction_bottom_at": "L", "least_direct_gap_eV": 1.23, "band_gap_with_spin_orbit_eV": null}, "structure": {"cell": {"a": 10.426}, "sites": [["Cs", "8c", 0.25, 0.25, 0.25], ["Cu", "4a", 0, 0, 0], ["Am", "4b", 0.5, 0.5, 0.5], ["Cl", "24e", 0.2391, 0, 0]], "relaxed_in": "r²SCAN+rVV10", "starting_structure": "a guess, made by putting other elements into another crystal's structure, with its cell estimated from like compounds, by learned potentials and a fit to DFT's volumes"}, "ground_state": {"method": "r²SCAN+rVV10", "program": "our DFT code", "energy_above_hull_meV_per_atom": 11, "band_gap_eV": 0.0, "band_gap_with_spin_orbit_eV": 0.0, "magnetic_order": "ferromagnetic"}, "notes_on_the_results": {"notes": ["Both edges belong to the majority spin.", "The structure was relaxed as a metal's, since r²SCAN+rVV10 leaves it no gap.", "The remaining notes are on the crystal's structure and ground state.", "A distortion to a lower symmetry strains the crystal by up to 0.7% and shifts atoms by up to 0.02 Å, which is averaged out in the structure that is given."]}, "run_times": {"this_property": ["Our DFT code, HSE06 single point with band energies (10 atoms, 4×4×4 k-mesh, bands at 4 k-points, spin-polarised): 6.7 min on 16 vCPUs (Intel Xeon).", "Our DFT code, HSE06 single point with band energies (10 atoms, 4×4×4 k-mesh, bands at 4 k-points, spin-polarised): 2.3 min on 32 vCPUs (Intel Xeon).", "Our DFT code, PBEsol+U single point, 5 runs (10 atoms, 2×2×2 k-mesh, spin-polarised): 10 to 74 s each on 4 vCPUs (Intel Xeon), summing to 2.3 min.", "Our DFT code, PBEsol+U search for the lowest filling of the orbitals (10 atoms, 2×2×2 k-mesh, spin-polarised, light settings): 2.4 min on 4 vCPUs (Intel Xeon).", "Together these used 3.3 vCPU-hours."]}}